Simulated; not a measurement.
{"formula": "Mg2InWO6", "space_group": "P1", "property": "magnetic ground state among collinear orders", "method": {"name": "r²SCAN+U (U = 3 eV on W)", "program": "dft", "known_error": "On oxides and halides with a U in our tests, it told rightly whether a magnet has a net moment or is an antiferromagnet in 158 of 184, missed measured ordered moments by 0.3 μB on average, and gave an order to 10 of 11 that really have none. Its competing phases and elements may have used one too. Put on one zero, their energies agreed within 0.13 meV per atom in nine of ten, but about one magnetic run in fifty ended in another state."}, "notes": ["The moments are spins alone, and a site's is that within a sphere whose radius is about 0.4 of its atom's shortest bond. That holds only a third to three quarters of a 4d or 5d ion's spin.", "A label such as O3 counts that element's sites, in the structure's order.", "The values with spin–orbit coupling rest on a further run, with no atom moved and the spins started along c. All the others leave it out.", "The gap in r²SCAN+U may be too narrow, but a U on Mo or W can also open a gap in a crystal that is really a metal.", "The magnetic orders were compared without spin–orbit coupling, which is strong on W, and can change which is lowest.", "A U can give moments to a compound with one d electron that really has none, as it does the metal SrVO₃, and VO₂, whose ions really pair."], "caution": "Some of these results are doubtful; see the notes after them.", "values": {"magnetic_order": "ferromagnetic", "kind_of_order_is_decided_in_this_method": true, "net_moment_μB_per_formula_unit": 1.0, "magnetisation_T": 0.1, "site_moments_μB": {"W": 0.41, "O3": 0.04}, "with_spin_orbit": {"sizes_of_spin_moments_μB": {"W": 0.4}, "net_spin_moment_μB_per_formula_unit": 0.96}, "without_it_on_the_same_k_points": {"sizes_of_spin_moments_μB": {"W": 0.41}, "net_spin_moment_μB_per_formula_unit": 1.0}, "list_of_orders": [{"order": "parallel spins", "energy_meV_per_magnetic_atom": 0}, {"order": "spins opposed in all of the W–W pairs at 5.20 Å, all at 5.23 Å and 1/3 at 5.59 Å", "energy_meV_per_magnetic_atom": 0.6}, {"order": "spins opposed in half of the W–W pairs at 5.20 Å, none at 5.23 Å and 1/6 at 5.59 Å", "energy_meV_per_magnetic_atom": 1.0}, {"order": "spins opposed in none of the W–W pairs at 5.20 Å, all at 5.23 Å and 1/3 at 5.59 Å", "energy_meV_per_magnetic_atom": 1.1}]}, "structure": {"cell": {"a": 5.197, "b": 5.23, "c": 5.577, "alpha": 62.21, "beta": 62.53, "gamma": 60.97}, "sites": [["Mg", "1a", 0, 0, 0], ["Mg", "1a", 0.5013, 0.4847, 0.5068], ["In", "1a", 0.2922, 0.2778, 0.1439], ["W", "1a", 0.7945, 0.7934, 0.6183], ["O", "1a", 0.0532, 0.706, 0.8118], ["O", "1a", 0.1832, 0.5998, 0.3284], ["O", "1a", 0.4066, 0.0739, 0.8097], ["O", "1a", 0.6056, 0.8716, 0.3378], ["O", "1a", 0.6928, 0.4071, 0.8166], ["O", "1a", 0.8797, 0.1851, 0.3257]], "relaxed_in": "r²SCAN+U (U = 3 eV on W)", "starting_structure": "a calculated one from the Alexandria database"}, "ground_state": {"method": "r²SCAN+U", "program": "dft", "energy_above_hull_meV_per_atom": 60}, "notes_on_the_results": {"notes": ["By their coarse meshes of k-points, the list's energies can be several meV off.", "The lowest calculated mixture of competing phases rests on the fitted energy of W, with which that metal's compounds are usually off by 0.1 eV for each of its atoms, and seldom by over 0.3. Alloys and other metal-rich compounds of W are left out in r²SCAN+U, and one of them might lower the mixture.", "This is the lowest state found from ten collinear starts. The list's distances and energies, per W, are from rougher runs with fewer k-points, on the structure relaxed from parallel spins. With the full k-points, and relaxed only where that promised a gain, the best other state lies 0.6 meV per W higher. The list leaves out further states, from +1.6 up.", "The electrons with a U may settle in several states, and this is the lowest that a search found in this cell."]}}